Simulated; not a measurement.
{"formula": "Ag2PSe3", "space_group": "P2_12_12_1", "property": "point defect", "of": {"defect": "Ag vacancy", "site": ["Ag", "4a", 0.2279, 0.2883, 0.3715]}, "method": {"name": "HSE06 supercell at one k-point, with the atoms held where r²SCAN left them after a search in PBEsol, and corrected for its size", "program": "VASP 6.6.1, with our DFT code for the band gap and the permittivities, and pydefect 0.10.1 for the correction", "known_error": "This sort of defect wasn't checked systematically, but donors' levels deeper than 0.1 eV were 0.3 eV from measured ones on average, and anion vacancies' 0.5 eV."}, "notes": ["A shallow level's depth isn't the hybrid's own, since the model takes its mass and permittivity from the study in r²SCAN.", "The remaining notes are on the crystal's structure and ground state.", "r²SCAN puts Cu's and Ag's filled d levels too high, so such a compound's gap is typically 0.6 to 1.1 eV too narrow, and can close."], "caution": "Some of these results are doubtful; see the notes after them.", "structure": {"cell": {"a": 6.583, "b": 11.653, "c": 14.475}, "sites": [["Ag", "4a", 0.0325, 0.1966, 0.1094], ["Ag", "4a", 0.081, 0.3834, 0.6256], ["Ag", "4a", 0.0884, 0.6391, 0.6122], ["Ag", "4a", 0.2279, 0.2883, 0.3715], ["P", "4a", 0.07, 0.0049, 0.4558], ["P", "4a", 0.1112, 0.9707, 0.2991], ["Se", "4a", 0.0831, 0.6753, 0.0367], ["Se", "4a", 0.1103, 0.363, 0.9859], ["Se", "4a", 0.1288, 0.9868, 0.0187], ["Se", "4a", 0.1937, 0.4725, 0.2616], ["Se", "4a", 0.2051, 0.8831, 0.745], ["Se", "4a", 0.2364, 0.1962, 0.7867]], "relaxed_in": "r²SCAN", "starting_structure": "a measured one from the Crystallography Open Database"}, "values": {"host_band_gap_eV": 1.87, "stable_charges": [0, -1], "transition_levels": [{"charges": "0/-1", "above_valence_band_eV": 0.11, "below_conduction_band_eV": 1.76, "kind": "shallow acceptor"}]}, "ground_state": {"method": "r²SCAN", "program": "our DFT code", "energy_above_hull_meV_per_atom": 0, "magnetic_order": "none"}, "notes_on_the_results": {"notes": ["From another starting structure this defect rearranged the whole cell, so a lower form exists, its energies are upper limits, and its levels may be wrong.", "Charges from +3 to −1 were calculated, in a supercell of 96 atoms whose images lie 13.2 Å apart. There, at one mean-value k-point, away from Γ, VASP relaxed ten defect structures with PBEsol, and then, with r²SCAN, the best at each charge that the defect held. A relaxation stops, often at its first step in the second functional, once it is predicted to gain under 4 meV more in the first or 8 meV in the second, and that gain is counted. One that runs out of steps may have up to 50 meV left. The size correction (after Kumagai and Oba) uses a static permittivity taken as 11.4 to 14.2 by axis. In our DFT code's perturbation theory with r²SCAN a polar vibration is too near zero in frequency to fix the permittivity, and that vibration is taken as real and very soft. Of three sites it is on the one that is lowest at a charge of +1, by 0.06 and 0.18 eV in PBEsol. Its other charges were started only there, and on another site its levels may differ. Of the four sites that Ag has, only three were calculated.", "VASP then ran HSE06 on two of the defect's structures and on the perfect cell, with the atoms held. Those are the states that were stable in r²SCAN or might become so, and the hybrid hasn't tested any other charge. The valence-band top is the perfect cell's highest level, moved by r²SCAN's step from its k-point to the true top, and the gap of 1.9 eV is HSE06's by our DFT code.", "As the Fermi level rises through the gap, the defect's charge goes from 0 to −1. (0/−1) is shallow: no deeper state of its hole was found, and a hydrogen-like model with a calculated band mass of 1.4 free-electron masses binds it by roughly 0.11 eV. No positive state was found to be stable in the gap.", "Counting from the valence-band top, the study from r²SCAN's energies, in the same gap, has (0/−1) shallow, about 0.11 eV from the valence-band top by a hydrogen-like model.", "At a charge of −1, its 4 nearest Se (at first 2.68 to 2.77 Å away) move about 0.05 Å inwards, and its nearest Ag (at first 3.07 Å away) moves about 0.15 Å inwards.", "In HSE06 some of the charge is in a band at a charge of 0, so that state is left out.", "These further numbers aren't settled. A state at a charge of 0 isn't counted, since some of the charge is in a band. If it is counted, then by HSE06's own states, at 0 and −1, (0/−1) lies 0.21 eV above the valence-band top. The energy of so spread a hole depends on the cell. At its one k-point, the perfect crystal's highest filled level lies 0.03 eV below the valence-band top, and the hole gains up to 0.06 eV by exchange with itself.", "The remark that a lower form exists rests on a run at a charge of −3, beyond the charges that were calculated here. So a further charge may be stable, but that doesn't show a lower form at any of these."]}, "run_times": {"this_property": ["Our DFT code, r²SCAN single point (48 atoms, 8 k-points): 75 s on 4 vCPUs (AMD EPYC).", "Our DFT code, HSE06 single point with band energies (48 atoms, 4 k-points, bands at 3 k-points): 8.9 min on 32 vCPUs (Intel Xeon).", "Our DFT code, r²SCAN single point with band energies (48 atoms, 30 k-points, bands at 4 k-points): 68 s on 16 vCPUs (AMD EPYC).", "Our DFT code, r²SCAN DFPT Γ-point phonons, permittivity and Born charges with their ground state (48 atoms, 24 k-points, further k-points of its own for the field's response): 25 min on 16 vCPUs (AMD EPYC).", "pydefect, finite-size charge corrections, 10 runs: 2 to 4 s each on 4 vCPUs, summing to 28 s.", "Its runs, timed or not, include those on the perfect crystal, and the semilocal search for the defect's structures."]}}